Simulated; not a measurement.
{"formula": "CsNaTlSb", "space_group": "R3m", "property": "effective masses", "method": {"name": "r²SCAN+rVV10 without spin–orbit coupling or phonons, as the bare bands' conductivity masses, averaged over each edge's carriers at 300 K", "program": "The DFT code and BoltzTraP2 26.3.1", "known_error": "Without spin–orbit coupling, masses in compounds of Tl, Pb, Bi, Po or At can be far off, and in our tests on two lead chalcogenides were about four times the measured ones or more."}, "notes": ["A carrier's mass is the harmonic mean over directions.", "The distance to the next band is the least at one k-point, among the states within 0.1 eV of the edge.", "Spin–orbit coupling on its heavy atoms can change the masses markedly.", "Coordinates of k are in the reciprocal axes of the conventional cell.", "The remaining notes are on the crystal's structure and ground state.", "Without spin–orbit coupling, a narrow gap in r²SCAN+rVV10 of a compound of Sb, Te, Hg or Tl can be too wide as well as too narrow.", "With spin–orbit coupling a gap in r²SCAN+rVV10 is usually too narrow, so it needn't be nearer the real one than the gap without."], "values": {"electron_mass_mₑ": 0.4, "electron_masses_by_direction_mₑ": {"in the ab plane": 0.34, "along c": 0.58}, "electron_density_of_states_mass_mₑ": 1.4, "effective_density_of_conduction_states_at_300_K_per_cm3": 4.2e+19, "conduction_bottom_at": "near k = (0.31, 0, 0.35)", "distance_to_the_next_conduction_band_eV": 0.7, "hole_mass_mₑ": 0.71, "hole_masses_by_direction_mₑ": {"in the ab plane": 0.59, "along c": 1.2}, "hole_density_of_states_mass_mₑ": 2.3, "effective_density_of_valence_states_at_300_K_per_cm3": 8.5e+19, "valence_top_at": "near k = (0.07, 0.07, 1.5)", "distance_to_the_next_valence_band_eV": 0.46}, "structure": {"cell": {"a": 5.186, "c": 20.263}, "sites": [["Cs", "3a", 0, 0, 0], ["Na", "3a", 0, 0, 0.4734], ["Tl", "3a", 0, 0, 0.2104], ["Sb", "3a", 0, 0, 0.8005]], "relaxed_in": "r²SCAN+rVV10", "starting_structure": "a calculated one from the Alexandria database"}, "ground_state": {"method": "r²SCAN+rVV10", "program": "dft", "energy_above_hull_meV_per_atom": 38, "magnetic_order": "none"}, "run_times": {"this_property": ["r²SCAN+rVV10 single point with band energies, 2 runs (4 atoms, 196 k-points): 6 s (bands at 1 k-point) and 12 s (bands at 40 k-points) on 4 vCPUs (Intel Xeon).", "r²SCAN+rVV10 single point with band energies, 5 runs (4 atoms, 196 k-points): from 6 s to 13 s (both of those: bands at 320 k-points) on 16 vCPUs, summing to 49 s.", "BoltzTraP2, band interpolation and Boltzmann transport (4 atoms, 3 bands, 737 irreducible k-points): 20 s on 4 vCPUs (AMD EPYC).", "Together these used 16 vCPU-minutes."]}}